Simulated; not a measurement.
{"formula": "Cs2LiMoF6", "space_group": "Fm-3m", "property": "magnetic ground state among collinear orders", "method": {"name": "r²SCAN+U (U = 2.7 eV on Mo)", "program": "dft", "known_error": "On oxides and halides with a U in our tests, it told rightly whether a magnet has a net moment or is an antiferromagnet in 158 of 184, missed measured ordered moments by 0.3 μB on average, and gave an order to 10 of 11 that really have none. Its competing phases and elements may have used any of our builds. Put on one zero, their energies agreed within 0.13 meV per atom in nine of ten, but about one magnetic run in fifty ended in another state."}, "notes": ["The moments are spins alone, and a site's is that within a sphere whose radius is about 0.4 of its atom's shortest bond. That holds only a third to three quarters of a 4d or 5d ion's spin.", "The gap in r²SCAN+U may be too narrow, but a U on Mo or W can also open a gap in a crystal that is really a metal."], "caution": "Some of these results are doubtful; see the notes after them.", "values": {"magnetic_order": "antiferromagnetic", "kind_of_order_is_decided_in_this_method": false, "net_moment_μB_per_formula_unit": 0.0, "site_moments_μB": {"Mo": [1.77, -1.77], "F": [0.03, -0.03]}, "list_of_orders": [{"order": "the ground state's order (spins opposed in 2/3 of the Mo–Mo pairs at 6.12 Å)", "energy_meV_per_magnetic_atom": -0.3}, {"order": "spins opposed in half of the Mo–Mo pairs at 6.12 Å", "energy_meV_per_magnetic_atom": -0.2}, {"order": "parallel spins", "energy_meV_per_magnetic_atom": 0}, {"order": "no moments", "energy_meV_per_magnetic_atom": 3851}]}, "structure": {"cell": {"a": 8.653}, "sites": [["Cs", "8c", 0.25, 0.25, 0.25], ["Li", "4a", 0, 0, 0], ["Mo", "4b", 0.5, 0.5, 0.5], ["F", "24e", 0.2588, 0, 0]], "relaxed_in": "r²SCAN+U (U = 2.7 eV on Mo)", "starting_structure": "a calculated one from the Alexandria database"}, "ground_state": {"method": "r²SCAN+U", "program": "dft", "energy_above_hull_meV_per_atom": 3}, "notes_on_the_results": {"notes": ["By their coarse meshes of k-points, the list's energies can be several meV off.", "The lowest orders that were compared lie within 1 meV per magnetic atom of each other, so in this method the crystal would order only below about 10 K, if at all, unless other pairs of spins couple more strongly.", "The magnetic order is undecided, since the lowest states are too close to rank with confidence. One of them has a net moment of 3.0 μB per formula unit, and the values are for another. Spins are opposed in 2/3 of the Mo–Mo pairs at 6.12 Å and in none at 8.65 Å. The spins form alternating (100) layers, 4.3 Å apart. With its spins parallel, the net moment is 3.00 μB per formula unit, which counts the spin outside the spheres too.", "This is the lowest state found from four collinear starts. The list's distances and energies, per Mo, are from rougher runs with fewer k-points, on the structure relaxed from parallel spins. With the full k-points, and relaxed only where that promised a gain, this state lies 0.3 meV per Mo below parallel spins. Relaxing this order promised next to no gain, so its structure is the one to which the parallel start relaxed. In the rougher runs, an opposed order at −0.2 meV per Mo has a gap in r²SCAN+U that is 0.07 eV wider than parallel spins'. In the list, the state at +3851 is a metal."]}}